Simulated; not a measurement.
{"formula": "Ba2Pt2InSn3", "space_group": "Cm", "property": "relaxed structure and formation energy", "method": {"name": "r²SCAN", "program": "our DFT code", "known_error": "On alloys and other crystals with few anions or none in our tests, it missed measured formation enthalpies by 0.05 eV per atom and volumes by 1.5% on average. Its competing phases and elements may have used any of our builds. Put on one zero, their energies agreed within 0.13 meV per atom in nine of ten, but about one magnetic run in fifty ended in another state."}, "notes": ["A learned potential took the relaxation's first steps, and DFT finished it. No distortion of lower symmetry was looked for, except any that an order of spins or orbitals brings, so the crystal may be unstable against one.", "The values with spin–orbit coupling rest on a further run, with no atom moved. All the others leave it out. In our tests on six compounds, our DFT code and VASP differed by 0.01 eV per atom on average in the coupling's effect on the formation energy.", "The hull is built from a list of measured and predicted phases of these elements, in the same method. Most of those were relaxed by a learned potential and then loosely by DFT, which in a few left the potential's cell as it was.", "In our tests the cohesive energies of 22 transition metals missed by 0.4 eV per atom on average, and a compound carries its elements' errors in proportion.", "The states at the Fermi level are averaged over about 0.1 eV.", "A label such as Ba1 counts that element's sites, in the structure's order.", "The formation energy is relative to bcc Ba, fcc Pt, tetragonal In and grey Sn.", "Our list of phases has no other structure of this formula, so none was compared.", "r²SCAN puts grey tin, the reference for Sn, about 0.1 eV per atom too far below white tin, the metal (against the real difference in Mehl et al., arXiv:2010.07168). So a metal's formation energy can be about 0.1 eV too high for each Sn atom, as our fit to measured intermetallics also finds, with a wide scatter. That changes its energy above the hull only where elemental Sn is a competing phase."], "structure": {"cell": {"a": 12.71, "b": 4.45, "c": 7.767, "beta": 90.18}, "sites": [["Ba", "2a", 0, 0, 0], ["Ba", "2a", 0.1062, 0, 0.5039], ["Pt", "2a", 0.2708, 0, 1.0012], ["Pt", "2a", 0.8335, 0, 0.5089], ["In", "2a", 0.3896, 0, 0.3063], ["Sn", "2a", 0.3882, 0, 0.699], ["Sn", "2a", 0.7172, 0, 0.8083], ["Sn", "2a", 0.7207, 0, 0.2027]], "relaxed_in": "r²SCAN", "before_relaxation": {"source": "a calculated one from the Open Quantum Materials Database", "space_group": "Cm", "cell": {"a": 12.325, "b": 4.527, "c": 7.814, "beta": 90.53}, "sites": [["Ba", "2a", 0, 0, 0], ["Ba", "2a", 0.116, 0, 0.4986], ["Pt", "2a", 0.2732, 0, 0.9975], ["Pt", "2a", 0.8411, 0, 0.5072], ["In", "2a", 0.3994, 0, 0.3039], ["Sn", "2a", 0.3981, 0, 0.697], ["Sn", "2a", 0.7168, 0, 0.8043], ["Sn", "2a", 0.7212, 0, 0.199]]}}, "values": {"formation_energy_eV_per_atom": -0.811, "energy_above_hull_meV_per_atom": 9, "cohesive_energy_eV_per_atom": 4.26, "band_gap_eV": 0.0, "states_at_fermi_level_per_eV_per_atom": 0.37, "unenhanced_sommerfeld_coefficient_mJ_per_K2_per_mol_of_atoms": 0.87, "density_g_per_cm3": 8.59, "volume_Å3_per_atom": 27.46, "magnetic_order": "none", "formation_energy_with_spin_orbit_eV_per_atom": -0.795, "band_gap_with_spin_orbit_eV": 0.0, "states_at_fermi_level_with_spin_orbit_per_eV_per_atom": 0.38, "dimensions_of_bonding": 3, "is_polar": true, "nearest_neighbours_Å": {"Pt–Sn": 2.76, "Pt–In": 2.81, "Ba–Pt": 3.44}, "neighbours": {"Ba1": "3 Pt (1 at 3.44 and 2 at 3.67 Å), 8 Sn at 3.52 to 3.91 Å, 2 In at 3.55 Å and 2 Ba at 4.09 and 4.14 Å", "Ba2": "3 Pt (1 at 3.47 and 2 at 3.65 Å), 7 Sn (4 at 3.54, 2 at 3.87 and 1 at 3.89 Å), 3 In (2 at 3.86 and 1 at 3.92 Å) and 2 Ba at 4.09 and 4.14 Å", "Pt1": "5 Sn (2 at 2.77 and 3 at 2.79 Å), 1 In at 2.81 Å and 3 Ba (1 at 3.44 and 2 at 3.67 Å)", "Pt2": "4 Sn (3 at 2.76 and 1 at 2.77 Å), 2 In at 2.82 Å and 3 Ba (1 at 3.47 and 2 at 3.65 Å)", "In": "3 Pt (1 at 2.81 and 2 at 2.82 Å), 3 Sn (1 at 3.05 and 2 at 3.19 Å) and 5 Ba (2 at 3.55, 2 at 3.86 and 1 at 3.92 Å)", "Sn1": "3 Pt (2 at 2.76 and 1 at 2.79 Å), 1 In at 3.05 Å, 2 Sn at 3.23 Å and 5 Ba (2 at 3.52, 2 at 3.87 and 1 at 3.89 Å)", "Sn2": "3 Pt (1 at 2.76 and 2 at 2.77 Å), 3 Sn (1 at 3.06 and 2 at 3.23 Å) and 5 Ba (2 at 3.54, 2 at 3.85 and 1 at 3.89 Å)", "Sn3": "3 Pt (1 at 2.77 and 2 at 2.79 Å), 1 Sn at 3.06 Å, 2 In at 3.19 Å and 5 Ba (2 at 3.54, 1 at 3.89 and 2 at 3.91 Å)"}, "lowest_mixture_of_other_formulas": [{"formula": "BaPtSn", "space_group": "P2_13", "share_of_atoms": 0.375, "formation_energy_eV_per_atom": -0.963, "structure_is_by_analogy": true}, {"formula": "BaPtSn3", "space_group": "I4mm", "share_of_atoms": 0.312, "formation_energy_eV_per_atom": -0.734, "structure_is_from": "the Materials Project"}, {"formula": "BaPtIn2Sn", "space_group": "I4mm", "share_of_atoms": 0.312, "formation_energy_eV_per_atom": -0.735, "structure_is_by_analogy": true}], "energy_above_that_mixture_meV_per_atom": 9}, "notes_on_the_results": {"notes": ["No lower state came from starting with parallel or opposed spins."]}, "run_times": {"relaxation_and_ground_state": ["The learned potential PET-MAD, first guess at the structure, which DFT may not use (8 atoms): 13 s on 4 vCPUs (AMD EPYC).", "Our DFT code, r²SCAN single point, 8 runs (8 atoms): from 15 s (144 k-points, light settings) to 30 s (144 k-points, spin-polarised, light settings) on 4 vCPUs (AMD EPYC), summing to 2.8 min.", "Our DFT code, r²SCAN single point, 5 runs: from 13 s (8 atoms, 384 k-points) to 23 s (16 atoms, 96 k-points, spin-polarised, light settings) on 16 vCPUs (AMD EPYC), summing to 85 s.", "Our DFT code, r²SCAN relaxation (8 atoms, 162 k-points, 5 steps): 17 s on 16 vCPUs (AMD EPYC).", "Our DFT code, r²SCAN single point with band energies (8 atoms, 225 k-points, bands at 264 k-points): 23 s on 16 vCPUs (AMD EPYC).", "Our DFT code, r²SCAN single point with density of states (8 atoms, 96 k-points, 768-point k-mesh for the density of states): 16 s on 16 vCPUs (AMD EPYC).", "Our DFT code, r²SCAN+SOC single point with density of states (8 atoms, 96 k-points, 768-point k-mesh for the density of states): 48 s on 16 vCPUs (AMD EPYC).", "Together these used 62 vCPU-minutes."]}}